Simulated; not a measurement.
{"formula": "Mo2BC", "space_group": "Cmcm", "property": "shifts of the vibrations at Γ with pressure", "method": {"name": "harmonic modes at Γ, from force constants by perturbation theory in r²SCAN, in cells with 2% less and more volume, with the shape and atoms relaxed", "program": "The DFT code, with our own scripts for the modes and their slopes", "known_error": "In our only test on a metal, Sb, the slope was nearly twice the measured one, while in 14 insulators without moments, half of 62 measured slopes, all under 10 cm⁻¹ per GPa, were met within 0.4."}, "notes": ["A Grüneisen parameter is −d ln ν/d ln V, and a slope is that times the frequency over the bulk modulus, both at zero pressure and 0 K.", "In our tests, two codes' Grüneisen parameters differed by up to 0.15 for lines above 170 cm⁻¹, and mostly by up to 0.4 for those from 90 to 150, and none under 90 was compared. For a line near 90 cm⁻¹ that pressure softens fast, they were −5.9 and −4.4.", "In our tests on 20 non-magnetic metals in r²SCAN, 1.5 times the k-points along each axis changed the highest line's Grüneisen parameter by 3% or less in 18, and by 10 and 14% in the other two.", "The k-points can move a metal's low modes far: in our tests a denser mesh raised one by half in one metal, and made a large imaginary one real in another."], "caution": "Some of these results are doubtful; see the notes after them.", "values": {"highest_mode_slope_cm-1_per_GPa": 3.0, "highest_mode_gruneisen_parameter": 1.31, "least_gruneisen_parameter_of_modes_from_50_cm-1": 0.7, "modes": [{"frequency_cm-1": 148, "symmetry": "B3u", "allowed_in": "infrared", "gruneisen_parameter": 1.3, "slope_cm-1_per_GPa": 0.6, "kinetic_energy_and_motion": "Mo 89%"}, {"frequency_cm-1": 151, "symmetry": "B1g", "allowed_in": "Raman", "gruneisen_parameter": 0.8, "slope_cm-1_per_GPa": 0.4, "kinetic_energy_and_motion": "Mo 93%"}, {"frequency_cm-1": 152, "symmetry": "B1u", "allowed_in": "infrared", "gruneisen_parameter": 1.1, "slope_cm-1_per_GPa": 0.5, "kinetic_energy_and_motion": "Mo 88%"}, {"frequency_cm-1": 156, "symmetry": "B3g", "allowed_in": "Raman", "gruneisen_parameter": 0.7, "slope_cm-1_per_GPa": 0.3, "kinetic_energy_and_motion": "Mo 93%"}, {"frequency_cm-1": 189, "symmetry": "B1g", "allowed_in": "Raman", "gruneisen_parameter": 1.91, "slope_cm-1_per_GPa": 1.1, "kinetic_energy_and_motion": "Mo 100%"}, {"frequency_cm-1": 191, "symmetry": "Ag", "allowed_in": "Raman", "gruneisen_parameter": 2.34, "slope_cm-1_per_GPa": 1.4, "kinetic_energy_and_motion": "Mo 100%"}, {"frequency_cm-1": 225, "symmetry": "B2u", "allowed_in": "infrared", "gruneisen_parameter": 2.4, "slope_cm-1_per_GPa": 1.6, "kinetic_energy_and_motion": "Mo 97%"}, {"frequency_cm-1": 241, "symmetry": "B3g", "allowed_in": "Raman", "gruneisen_parameter": 1.26, "slope_cm-1_per_GPa": 0.9, "kinetic_energy_and_motion": "Mo 98%"}, {"frequency_cm-1": 271, "symmetry": "Ag", "allowed_in": "Raman", "gruneisen_parameter": 1.6, "slope_cm-1_per_GPa": 1.3, "kinetic_energy_and_motion": "Mo 96%"}, {"frequency_cm-1": 337, "symmetry": "B1u", "allowed_in": "infrared", "gruneisen_parameter": 3.82, "slope_cm-1_per_GPa": 3.9, "kinetic_energy_and_motion": "C 87%"}, {"frequency_cm-1": 342, "symmetry": "B3u", "allowed_in": "infrared", "gruneisen_parameter": 3.73, "slope_cm-1_per_GPa": 3.9, "kinetic_energy_and_motion": "C 88%"}, {"frequency_cm-1": 475, "symmetry": "B3g", "allowed_in": "Raman", "gruneisen_parameter": 2.25, "slope_cm-1_per_GPa": 3.2, "kinetic_energy_and_motion": "C 92%"}, {"frequency_cm-1": 475, "symmetry": "B1g", "allowed_in": "Raman", "gruneisen_parameter": 2.24, "slope_cm-1_per_GPa": 3.2, "kinetic_energy_and_motion": "C 91%"}, {"frequency_cm-1": 479, "symmetry": "B2u", "allowed_in": "infrared", "gruneisen_parameter": 1.66, "slope_cm-1_per_GPa": 2.4, "kinetic_energy_and_motion": "B 91%"}, {"frequency_cm-1": 502, "symmetry": "B1u", "allowed_in": "infrared", "gruneisen_parameter": 1.76, "slope_cm-1_per_GPa": 2.7, "kinetic_energy_and_motion": "B 91%"}, {"frequency_cm-1": 571, "symmetry": "B1g", "allowed_in": "Raman", "gruneisen_parameter": 1.6, "slope_cm-1_per_GPa": 2.8, "kinetic_energy_and_motion": "B 97%"}, {"frequency_cm-1": 585, "symmetry": "B3u", "allowed_in": "infrared", "gruneisen_parameter": 1.76, "slope_cm-1_per_GPa": 3.1, "kinetic_energy_and_motion": "B 91%"}, {"frequency_cm-1": 591, "symmetry": "Ag", "allowed_in": "Raman", "gruneisen_parameter": 1.5, "slope_cm-1_per_GPa": 2.7, "kinetic_energy_and_motion": "B 100%; stretches B–B"}, {"frequency_cm-1": 650, "symmetry": "B2u", "allowed_in": "infrared", "gruneisen_parameter": 1.61, "slope_cm-1_per_GPa": 3.2, "kinetic_energy_and_motion": "C 94%"}, {"frequency_cm-1": 677, "symmetry": "Ag", "allowed_in": "Raman", "gruneisen_parameter": 1.45, "slope_cm-1_per_GPa": 3.0, "kinetic_energy_and_motion": "C 96%"}, {"frequency_cm-1": 762, "symmetry": "B3g", "allowed_in": "Raman", "gruneisen_parameter": 1.31, "slope_cm-1_per_GPa": 3.0, "kinetic_energy_and_motion": "B 99%; stretches B–B"}], "bulk_modulus_GPa": 332, "percent_change_of_axes_for_1_percent_of_volume": {"a": 0.34, "b": 0.34, "c": 0.32}}, "structure": {"cell": {"a": 3.098, "b": 17.408, "c": 3.065}, "sites": [["Mo", "4c", 0, 0.0718, 0.25], ["Mo", "4c", 0, 0.3153, 0.25], ["B", "4c", 0, 0.4716, 0.25], ["C", "4c", 0, 0.1914, 0.25]], "relaxed_in": "r²SCAN", "starting_structure": "a calculated one from the Materials Project"}, "ground_state": {"method": "r²SCAN", "program": "dft", "energy_above_hull_meV_per_atom": 63, "magnetic_order": "none"}, "notes_on_the_results": {"notes": ["If it's really a metal, free electrons largely hide the infrared lines.", "A separate calculation of its harmonic spectrum, by frozen waves, found no imaginary mode at its own wavevectors."]}, "run_times": {"this_property": ["r²SCAN relaxation in a fixed cell, 6 runs (8 atoms, 1,056 k-points): from 7 s (3 steps) to 16 s (4 steps) on 16 vCPUs, summing to 63 s.", "r²SCAN DFPT Γ-point phonons with their ground state, 3 runs (8 atoms, 1,056 k-points): 8.3 to 11 min each on 16 vCPUs, summing to 28 min.", "Together these used 7.8 vCPU-hours."]}}